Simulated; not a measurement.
{"molecule": "WCp(CO)(NO)", "what": "The cross section and rate for the ionisation of carbonyl(cyclopentadienyl)(nitrosyl)tungsten by electrons, with its polarisability, in the gas", "formula": "C6H5NO2W", "ligands": {"Cp": "cyclopentadienyl", "CO": "carbonyl", "NO": "nitrosyl"}, "about": "Each species is calculated as one molecule in vacuum, in its lowest form found. Molecules are chosen to fill series, and some have never been made.", "series": ["The ions of MCp(CO)(NO), in the gas", "The ions of WCp(CO)ₙ(NO), in the gas"], "method": {"structure": "The lowest form found of the neutral, a singlet, from starts that the learned potential OrbMol-v2 proposed. It was relaxed in ωB97X-D3(BJ), in PySCF.", "cross_section": "The binary-encounter-Bethe (BEB) model of Kim and Rudd (Phys. Rev. A 50, 3954), a formula with no fitted constant, on the binding and kinetic energies of Hartree–Fock orbitals from PySCF 2.15.1. Those are in def2-TZVP. The level with the largest share (74%) of the orbital that ωB97X-D3(BJ)'s ion lacks is moved to ωB97M-V's vertical ionisation energy, as is any that lies above that, and the others keep Hartree–Fock's energies, which are often too deep. The rates depend strongly on those levels, so they're rougher than the peak. It's the total over all the ions that a collision gives, but leaves out excitation followed by autoionisation. Orbitals of like energies are listed together. Atoms beyond Ne have that basis uncontracted, and SBKJC core potentials, after Huo and Kim (Chem. Phys. Lett. 319, 576). Ionisation from those cores is left out.", "on_G₀W₀'s_levels": "The same sum, on ωB97X-D3(BJ)'s orbitals in that basis, with their binding energies from PySCF's G₀W₀ (density-fitted, by analytic continuation), and with no level moved. Each estimates a band of the photoelectron spectrum, without spin–orbit coupling, though beyond about 20 eV a real band often breaks up into satellites. Levels that DFT puts deeper than 40 eV only keep DFT's energies, and are marked so. A level's make-up is Löwdin's, in the free atoms' orbitals.", "dipole_and_polarisability": "ωB97M-V without its VV10 term, in PySCF, with all electrons in x2c-TZVPPall and diffuse functions. The polarisability is the electronic part alone, from the dipole in small static fields."}, "checks_against_measurements": ["On 1 measured peak cross section of a transition metal's compound, BEB on Hartree–Fock's levels is off by 0.30 Å² (2.0%), but that is too few to judge. BEB on G₀W₀'s levels is off by 9.7%.", "The rates, and the cross sections away from the peak, aren't checked.", "On 23 measured first photoelectron bands of transition metals' compounds (mostly closed shells), G₀W₀ is off by a mean of 0.25 eV (2.6%) and at most 0.7 eV, which passes the limit of 5% that was set beforehand. Their deeper levels aren't checked.", "On 16 measured polarisabilities (of hydrides, halides, three metallocenes and OsO4), ωB97M-V is off by a mean of 0.31 Å³ (3.6%), which passes the limit of 6% that was set beforehand, as do its trends. It had no case like this one, so this counts as unchecked."], "doubts": ["Some of these results are doubtful; see the notes after them."], "vertical_ionisation_energy_eV": {"ωB97M-V": 7.16, "PBE0-D3(BJ)": 7.18, "r²SCAN-D4": 7.18, "B2GP-PLYP-D3(BJ)": 7.95}, "Hartree–Fock_orbitals_[binding_eV,kinetic_eV,electrons]": [[8.0, 41.1, 2, "moved to the ionisation energy"], [8.3, 44.0, 2], [8.5, 50.4, 2], [10.7, 32.4, 4], [15.1, 32.3, 2], [15.3, 36.6, 4], [16.1, 36.4, 4], [16.2, 49.7, 2], [16.8, 50.0, 4], [17.3, 49.3, 4], [18.3, 63.2, 2], [20.2, 26.3, 2], [21.1, 39.8, 4], [21.3, 58.0, 2], [24.9, 71.1, 2], [27.3, 41.3, 4], [32.9, 38.4, 2], [40.3, 75.5, 4], [53.5, 49.0, 6], [93.4, 36.4, 2], [307.2, 436.0, 12], [427.2, 602.3, 2], [560.5, 794.5, 4]], "BEB_cross_section_Å²": {"8 eV": 0.207, "10 eV": 1.21, "12 eV": 2.55, "15 eV": 4.5, "20 eV": 8.26, "30 eV": 14.5, "50 eV": 19.9, "70 eV": 21.2, "100 eV": 21.0, "200 eV": 17.0, "500 eV": 10.2, "1000 eV": 6.24}, "its_peak": {"eV": 78, "Å²": 21.3}, "BEB_rate_coefficient_for_Maxwellian_electrons_m³_per_s": {"kT = 2 eV": {"value": 1.4e-15, "with_the_methods'_highest_and_lowest_ionisation_energies": [1.1e-15, 1.4e-15]}, "kT = 3 eV": {"value": 7.4e-15, "with_the_methods'_highest_and_lowest_ionisation_energies": [6.4e-15, 7.4e-15]}, "kT = 5 eV": {"value": 3.6e-14, "with_the_methods'_highest_and_lowest_ionisation_energies": [3.3e-14, 3.6e-14]}, "kT = 10 eV": {"value": 1.6e-13, "with_the_methods'_highest_and_lowest_ionisation_energies": [1.5e-13, 1.6e-13]}}, "on_G₀W₀'s_levels": {"G₀W₀_levels_[binding_eV,kinetic_eV,electrons,make-up]": [[7.1, 41.3, 2, "62% W 5d"], [7.8, 51.9, 2, "41% W 5d, 37% O 2p"], [8.0, 50.3, 2, "47% W 5d, 35% O 2p"], [10.0, 34.4, 2, "77% C 2p"], [10.3, 33.6, 2, "78% C 2p"], [13.7, 37.6, 6, "74% C 2p"], [14.5, 36.3, 4, "66% C 2p, 22% H 1s"], [14.5, 52.6, 4, "63% O 2p, 28% C 2p"], [14.7, 50.6, 2, "45% N 2p, 44% O 2p"], [14.9, 46.0, 2, "38% C 2p, 28% O 2p"], [14.9, 49.6, 2, "43% O 2p, 36% N 2p"], [15.8, 63.1, 2, "44% O 2p"], [17.9, 61.4, 2, "38% O 2p, 24% C 2s"], [18.2, 29.2, 2, "51% C 2p, 26% H 1s"], [18.7, 36.9, 4, "48% C 2p, 26% C 2s"], [20.8, 71.9, 2, "36% N 2s, 21% O 2s"], [23.3, 42.1, 4, "55% C 2s, 29% C 2p"], [27.7, 39.0, 2, "61% C 2s, 24% C 2p"], [33.7, 76.7, 4, "52% O 2s"], [48.2, 49.2, 6, "96% W 5p", "DFT's"], [83.7, 37.0, 2, "95% W 5s", "DFT's"], [280.9, 435.4, 12, "99% C 1s", "DFT's"], [395.3, 601.4, 2, "100% N 1s", "DFT's"], [524.0, 793.7, 4, "100% O 1s", "DFT's"]], "BEB_cross_section_Å²": {"8 eV": 0.259, "10 eV": 1.45, "12 eV": 3.01, "15 eV": 5.35, "20 eV": 10.3, "30 eV": 17.5, "50 eV": 23.4, "70 eV": 24.7, "100 eV": 24.2, "200 eV": 19.4, "500 eV": 11.6, "1000 eV": 7.04}, "its_peak": {"eV": 75, "Å²": 24.8}, "BEB_rate_coefficient_for_Maxwellian_electrons_m³_per_s": {"kT = 2 eV": 1.7e-15, "kT = 3 eV": 9e-15, "kT = 5 eV": 4.4e-14, "kT = 10 eV": 1.9e-13}, "agreement": "Its first level, at 7.11 eV, is 1% below ωB97M-V's vertical ionisation energy without its spin–orbit shift. Its peak is 16% above that on Hartree–Fock's levels, and its rate at kT = 3 eV is 22% above theirs."}, "in_ωB97M-V": {"dipole_moment_D": 4.86, "mean_polarisability_Å³": 18.8}, "atoms_in_ωB97X-D3(BJ)_Å": "W 0.000 0.000 0.000; C 1.729 -1.370 0.437; C 0.622 -2.162 -0.012; C 0.411 -1.846 -1.404; C 1.367 -0.867 -1.776; C 2.196 -0.570 -0.660; H 2.162 -1.394 1.436; H 0.107 -2.934 0.557; H -0.338 -2.293 -2.057; H 1.442 -0.399 -2.759; H 3.043 0.113 -0.648; C -1.868 -0.506 0.377; O -2.904 -0.936 0.650; N 0.124 0.886 1.551; O 0.294 1.365 2.615", "notes_on_the_results": {"doubts": ["The double hybrid lies 0.76 eV outside the other functionals' range for the vertical ionisation energy. Either side may be wrong, as where one determinant describes a species badly.", "The triplet of WCp(CO)(NO) lies too close to its singlet to be sure of its spin.", "In the reference determinant of B2GP-PLYP-D3(BJ), WCp(CO)(NO)⁺ at the neutral's structure is a mixture of spins (⟨S²⟩ is 1.55, against 0.75 for a pure doublet), which makes B2GP-PLYP-D3(BJ) less sure."]}, "run_times": ["ωB97X-D3(BJ) relaxations of a neutral species, with its vibrations, and its single points in four functionals and with spin–orbit coupling, and its ions at that structure, its Hartree–Fock orbitals and its dipole in small fields, in PySCF (15 atoms): 1,552 s on 16 vCPUs (AMD EPYC).", "ωB97X-D3(BJ) single points of a neutral and its cation, with the neutral's Hartree–Fock orbitals and G0W0 levels, in PySCF (15 atoms): 162 s on 16 vCPUs (AMD EPYC)."]}